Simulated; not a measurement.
{"formula": "MgCu8Ga3", "space_group": "P3m1", "property": "relaxed structure and formation energy", "method": {"name": "r²SCAN", "program": "dft", "known_error": "On alloys and other crystals with few anions or none in our tests, it missed measured formation enthalpies by 0.05 eV per atom and volumes by 1.5% on average. Its competing phases and elements may have used any of our builds. Put on one zero, their energies agreed within 0.13 meV per atom in nine of ten, but about one magnetic run in fifty ended in another state."}, "notes": ["A learned potential took the relaxation's first steps, and DFT finished it. No distortion of lower symmetry was looked for, except any that an order of spins or orbitals brings, so the crystal may be unstable against one.", "The hull is built from a list of measured and predicted phases of these elements, in the same method. Most of those were relaxed by a learned potential and then loosely by DFT, which in a few left the potential's cell as it was.", "In our tests the cohesive energies of 22 transition metals missed by 0.4 eV per atom on average, and a compound carries its elements' errors in proportion.", "The states at the Fermi level are averaged over about 0.1 eV.", "A label such as Cu1 counts that element's sites, in the structure's order.", "The formation energy is relative to hcp Mg, fcc Cu and α-Ga.", "Our list of phases has no other structure of this formula, so none was compared."], "values": {"formation_energy_eV_per_atom": -0.024, "energy_above_hull_meV_per_atom": 118, "cohesive_energy_eV_per_atom": 3.47, "band_gap_eV": 0.0, "states_at_fermi_level_per_eV_per_atom": 0.26, "unenhanced_sommerfeld_coefficient_mJ_per_K2_per_mol_of_atoms": 0.6, "density_g_per_cm3": 7.78, "volume_Å3_per_atom": 13.19, "magnetic_order": "none", "dimensions_of_bonding": 3, "is_polar": true, "nearest_neighbours_Å": {"Cu–Cu": 2.37, "Cu–Ga": 2.69, "Mg–Cu": 2.79}, "neighbours": {"Mg": "12 Cu (3 at 2.79, 6 at 2.84 and 3 at 2.87 Å) and 4 Ga (1 at 2.89 and 3 at 2.98 Å)", "Cu1": "6 Cu at 2.41 Å, 3 Ga at 2.86 Å and 3 Mg at 2.87 Å [icosahedron]", "Cu2": "6 Cu (3 at 2.37 and 3 at 2.38 Å) and 6 Ga (3 at 2.86 and 3 at 2.87 Å) [icosahedron]", "Cu3": "6 Cu at 2.38 to 2.51 Å, 5 Ga (1 at 2.69, 2 at 2.83 and 2 at 2.86 Å) and 1 Mg at 2.79 Å [icosahedron]", "Cu4": "6 Cu at 2.37 to 2.51 Å, 4 Ga (1 at 2.73, 1 at 2.74 and 2 at 2.85 Å) and 2 Mg at 2.84 Å [icosahedron]", "Ga1": "12 Cu (3 at 2.69, 6 at 2.85 and 3 at 2.86 Å), 1 Mg at 2.89 Å and 3 Ga at 2.97 Å", "Ga2": "12 Cu (3 at 2.74 and 9 at 2.86 Å), 1 Ga at 2.90 Å and 3 Mg at 2.98 Å", "Ga3": "12 Cu (3 at 2.73, 6 at 2.83 and 3 at 2.87 Å) and 4 Ga (1 at 2.90 and 3 at 2.97 Å)"}, "lowest_mixture_of_other_formulas": [{"formula": "Cu3Ga", "space_group": "P6_3/mmc", "share_of_atoms": 0.389, "formation_energy_eV_per_atom": -0.105, "structure_is_from": "the Materials Project"}, {"formula": "Cu9Ga4", "space_group": "P-43m", "share_of_atoms": 0.361, "formation_energy_eV_per_atom": -0.118, "structure_is_from": "the Materials Project"}, {"formula": "Mg2Cu3Ga", "space_group": "P6_3/mmc", "share_of_atoms": 0.25, "formation_energy_eV_per_atom": -0.238, "structure_is_from": "Alexandria"}], "energy_above_that_mixture_meV_per_atom": 118}, "structure": {"cell": {"a": 4.898, "c": 7.62}, "sites": [["Mg", "1a", 0, 0, 0], ["Cu", "1b", "1/3", "2/3", 0.0655], ["Cu", "1b", "1/3", "2/3", 0.5654], ["Cu", "3d", 0.1626, 0.8374, 0.3177], ["Cu", "3d", 0.5039, 0.4961, 0.812], ["Ga", "1a", 0, 0, 0.6208], ["Ga", "1c", "2/3", "1/3", 0.1232], ["Ga", "1c", "2/3", "1/3", 0.5036]], "relaxed_in": "r²SCAN", "before_relaxation": {"source": "a calculated one from the Alexandria database", "space_group": "P3m1", "cell": {"a": 4.929, "c": 7.871}, "sites": [["Mg", "1a", 0, 0, 0], ["Cu", "1b", "1/3", "2/3", 0.0644], ["Cu", "1b", "1/3", "2/3", 0.5631], ["Cu", "3d", 0.1632, 0.8368, 0.3151], ["Cu", "3d", 0.503, 0.497, 0.8112], ["Ga", "1a", 0, 0, 0.6255], ["Ga", "1c", "2/3", "1/3", 0.1171], ["Ga", "1c", "2/3", "1/3", 0.4977]]}}, "notes_on_the_results": {"notes": ["No lower state came from starting with parallel spins."]}, "run_times": {"relaxation_and_ground_state": ["The learned potential PET-MAD, first guess at the structure, which DFT may not use (12 atoms): 10 s on 4 vCPUs (Intel Xeon).", "r²SCAN single point, 5 runs (12 atoms): from 24 s (75 k-points, spin-polarised) to 47 s (700 k-points) on 4 vCPUs (Intel Xeon), summing to 2.8 min.", "r²SCAN relaxation, 2 runs (12 atoms, 5 steps): 19 s (288 k-points) and 29 s (700 k-points) on 16 vCPUs (Intel Xeon).", "r²SCAN single point with band energies (12 atoms, 320 k-points, bands at 190 k-points): 21 s on 16 vCPUs (Intel Xeon).", "Together these used 30 vCPU-minutes."]}}